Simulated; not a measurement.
{"formula": "CeRh3", "space_group": "Pm-3m", "property": "relaxed structure and ground state", "method": {"name": "r²SCANh", "program": "dft", "in_general": "The crystal is relaxed with density functional theory in a plane-wave PAW code, using r²SCANh, a hybrid of r²SCAN with a tenth of exact exchange, with spin. DFT starts from a learned potential's guess (PET-MAD or PET-OMat) where that lies near the starting structure, and from the starting structure too where the guess goes far. A few collinear magnetic orders are tried wherever a moment survives, and the relaxation keeps the starting symmetry unless such an order lowers it. All this is at 0 K, for perfectly ordered crystals, without zero-point energy, spin–orbit coupling, a Hubbard U or long-range dispersion forces. Here r²SCAN relaxes each crystal first and searches its magnetic orders. r²SCANh then relaxes it again on a coarser k-mesh, and its energy is corrected to the usual mesh by the change that r²SCAN shows between the two. That leaves an error of about 2 meV per atom in an insulator, and up to 20 in a metal. Where both functionals give a crystal no moments and a gap of over 0.15 eV, and r²SCAN shows that the coarser mesh displaces its structure, that is corrected in the same way.", "caveats": ["Elemental Ce has several states of the f electrons in r²SCANh, and we haven't checked that the lowest is found. So a formation energy is less sure than usual."]}, "notes": ["Ce's 4f electrons are in the valence. Functionals often place such levels poorly, and we haven't tested r²SCANh on them.", "r²SCANh began from r²SCAN's result, and ran on a coarser k-mesh. Its energy is corrected to the usual mesh by the change that r²SCAN shows between the two, which in a metal leaves it uncertain by 5 to 20 meV per atom.", "Elemental Ce has several states of the f electrons in r²SCANh, and we haven't checked that the lowest is found. So a formation energy is less sure than usual."], "values": {"volume_Å3_per_atom": 16.19, "density_g_per_cm3": 11.51, "formation_energy_eV_per_atom": -0.714, "band_gap_eV": 0.0, "magnetic_order": "none"}, "structure": {"cell": {"a": 4.016}, "sites": [["Ce", "1a", 0, 0, 0], ["Rh", "3c", 0, 0.5, 0.5]], "relaxed_in": "r²SCANh", "starting_structure": "a measured one from the Crystallography Open Database", "before_relaxation": {"space_group": "Pm-3m", "cell": {"a": 4.023}, "sites": [["Ce", "1a", 0, 0, 0], ["Rh", "3c", 0, 0.5, 0.5]]}}, "measured": ["Measured at an unlisted temperature: a = 4.023 Å (Harris et al., Journal of the Less-Common Metals 29, 299, 1972; COD 1524497). The relaxed volume is 0.5% smaller."], "notes_on_the_results": {"notes": ["Relaxed CeRh₃: space group Pm-3m, 4 atoms in the primitive cell, 16.19 Å³ per atom, 11.51 g/cm³", "Neighbours: Ce has 12 Rh at 2.84 Å [cuboctahedron]. Rh has 4 Ce at 2.84 Å and 8 Rh at 2.84 Å [cuboctahedron].", "Formation energy: −0.714 eV per atom, from double hcp Ce (space group P6_3/mmc, ferrimagnetic in the lowest state that our search found in r²SCANh; r²SCANh puts this form 228 meV per atom lower than fcc Ce) and fcc Rh (space group Fm-3m).", "Magnetism: no moments. No lower state with moments came from a search in r²SCAN, or from a start with high spins in r²SCANh.", "r²SCAN had relaxed the crystal to 16.38 Å³ per atom.", "Band gap (r²SCANh): none, so it is a metal."]}, "run_times": {"this_calculation": ["r²SCAN single point, 12 runs: from 8 s (4 atoms, 500 k-points, light settings) to 79 s (8 atoms, 216 k-points, spin-polarised, light settings) on 4 vCPUs (Intel Xeon), summing to 6.7 min.", "r²SCAN relaxation, 3 runs (4 atoms): from 54 s (3,456 k-points, 2 steps) to 70 s (9×9×9 k-mesh, spin-polarised, 4 steps) on 4 vCPUs (Intel Xeon), summing to 3.2 min.", "r²SCANh single point, 3 runs (4 atoms, 500 k-points): from 37 s to 86 s (spin-polarised) on 16 vCPUs, summing to 3.3 min.", "PBEsol+U single point (4 atoms, 54 k-points, spin-polarised): 5 s on 4 vCPUs (Intel Xeon).", "r²SCANh relaxation (4 atoms, 500 k-points, 5 steps): 4.7 min on 16 vCPUs (Intel Xeon).", "Together these used 2.8 vCPU-hours."]}}